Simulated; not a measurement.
{"formula": "U4Tc7Ge6", "space_group": "Im-3m", "property": "surface energy and work function", "of": {"face": "(1 1 0)", "terminations": ["2 Tc, with 2 Ge at 0.35 Å beneath it as cut", "U2TcGe2, with 2 Tc at 1.47 Å beneath it as cut"]}, "method": {"name": "r²SCAN on a slab", "program": "dft", "known_error": "In our r²SCAN tests on four faces of Fe and Ni, work functions were 0.25 to 1.0 eV too low, and Fe's mean surface energy matched measurement; other magnets' are untested."}, "notes": ["The slab was started in the crystal's magnetic order, and no other was tried at the face.", "Its f electrons can settle in other orbitals than the crystal's, which isn't checked directly. In our tests that moved a metal's surface energy by about 0.1 J/m², and made an oxide's far too high.", "The surface stress is rough: in our test on one face of a metal, it went from 0.8 to 1.9 N/m with the mesh and the thickness.", "The moments are sizes, for each element's outermost atoms, however deep those lie. Each is within a sphere whose radius is about 0.4 of its atom's shortest bond, so a change in that bond at the face changes the value by that alone.", "The cut breaks 12.3 Tc–Ge (2.58 to 2.61 Å), 12.3 U–Ge (2.98 Å), 12.3 U–Tc (2.94 Å) and 4.1 Tc–Tc (2.94 Å) bonds per nm², for the two new faces together.", "The slab's two sides differ, so its energy and stress are their means, and any pair of numbers is in the order of the terminations.", "The slab is bare and stoichiometric. A learned potential (PET-OMat) chose its cut and starting positions, from which r²SCAN relaxed it, with its middle held. A reconstruction may have been missed, and no other thickness was tried.", "The values leave out spin–orbit coupling.", "The remaining notes are on the crystal's structure and ground state.", "A partly filled 5f shell has several states in r²SCAN, and a calculation can end in one that is up to 0.1 eV per atom above the lowest, with another gap and another ranking of the magnetic orders. In our tests, r²SCAN's volumes for metals with moments on uranium ran from 4% too small to 7% too large.", "DFT can miss strong correlation in the 5f bands of uranium, so the real states at the Fermi level may be quite different.", "r²SCAN can give a metal moments that are too large, or that the real one lacks, and can choose the wrong order."], "caution": "The crystal's structure or ground state is in some doubt; see the notes after the results.", "structure": {"cell": {"a": 8.32}, "sites": [["U", "8c", 0.25, 0.25, 0.25], ["Tc", "2a", 0, 0, 0], ["Tc", "12d", 0.25, 0, 0.5], ["Ge", "12e", 0.3097, 0, 0]], "relaxed_in": "r²SCAN", "starting_structure": "a calculated one from the Materials Project", "slab": {"atoms": 34, "thickness_A": 11.8, "surface_cell": {"a": 7.21, "b": 7.21, "gamma": 109.5}}}, "values": {"mean_surface_energy_J_per_m2": 1.96, "work_function_eV": [4.29, 3.48], "mean_tensile_surface_stress_averaged_over_directions_N_per_m": 1.6, "outer_atoms_move_out_from_slab_middle_A": [{"Tc": -0.31}, {"U": -0.15, "Tc": -0.21, "Ge": 0.07}], "moment_within_spheres_of_topmost_atoms_μB": [{"Tc": 0.32, "U": 0.97}, {"Tc": 0.39, "U": 1.95}], "their_moment_within_spheres_in_the_crystal_μB": [{"Tc": 0.34, "U": 1.18}, {"Tc": 0.4, "U": 1.18}]}, "ground_state": {"method": "r²SCAN", "program": "dft", "energy_above_hull_meV_per_atom": 0, "magnetic_order": "ferromagnetic"}, "notes_on_the_results": {"notes": ["Another cut of this face gives 2.01 J/m², as the mean of its two sides.", "The remaining notes are on the crystal's structure and ground state.", "The ground state's moments on uranium are the spins alone, without the orbital moments that spin–orbit coupling brings. The real moments on uranium, and their order, may be quite different, and in many such metals they vanish.", "Spin–orbit coupling takes the ground state's density of states at the Fermi level from 0.50 to 0.66 per eV per atom. So large a change may come from a sharp peak, and is then unreliable.", "Spin–orbit coupling takes the ground state's largest spin moment from 1.17 to 0.79 μB."]}, "run_times": {"this_property": ["The learned potential PET-OMat, first guess at the structure, which DFT may not use (17 atoms): 12 s on 4 vCPUs (Intel Xeon).", "The learned potential PET-OMat, screening and relaxations of candidate slabs, 3 runs (at most 96 atoms): from 35 s (1 face) to 1.9 min (6 faces) on 16 vCPUs, summing to 3.3 min.", "r²SCAN relaxation in a fixed cell, 6 runs (spin-polarised, cell with vacuum): from 2.6 min (34 atoms, 25 k-points, 7 steps) to 26 min (68 atoms, 15 k-points, 18 steps) on 16 vCPUs (AMD EPYC), summing to 58 min.", "r²SCAN single point, 10 runs (spin-polarised): from 97 s (34 atoms, 64 k-points, cell with vacuum) to 15 min (34 atoms, 384 k-points) on 16 vCPUs (AMD EPYC), summing to 66 min.", "Together these used 34 vCPU-hours.", "These runs were for 6 cuts of its faces together."]}}